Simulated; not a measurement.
{"formula": "YCoPd2Ga4", "space_group": "R-3m", "property": "magnetic moments under pressure", "method": {"name": "r²SCAN, from cells of slightly less and more volume with the shape and atoms relaxed, at 0 K", "program": "dft", "known_error": "In our tests of r²SCAN on three strongly magnetic metals, the net moment's fall with pressure was within 12% of the measured one in two of them, but three times too small in YFe₂, and in 29 crystals whose d ln m/d ln V was 1 or more, another meta-GGA found no magnetic order in half, and typically differed by a factor of two in the rest."}, "notes": ["The remaining notes are on the crystal's structure and ground state.", "r²SCAN puts the magnetic metals Cr, Fe and Co too low in energy beside many of their compounds, so one that has been made can seem unstable, most of all where that element is among its competing phases.", "r²SCAN can give a metal moments that are too large, or that the real one lacks, and can choose the wrong order."], "caution": "The crystal's structure or ground state is in some doubt; see the notes after the results.", "structure": {"cell": {"a": 4.206, "c": 25.668}, "sites": [["Y", "3a", 0, 0, 0], ["Co", "3b", 0, 0, 0.5], ["Pd", "6c", 0, 0, 0.2372], ["Ga", "6c", 0, 0, 0.1341], ["Ga", "6c", 0, 0, 0.4013]], "relaxed_in": "r²SCAN", "starting_structure": "a calculated one from the Alexandria database"}, "values": {"log_moment_slope_with_log_volume": 0.78, "hydrostatic_bulk_modulus_GPa": 109}, "ground_state": {"method": "r²SCAN", "program": "dft", "energy_above_hull_meV_per_atom": 77, "magnetic_order": "antiferromagnetic"}, "notes_on_the_results": {"notes": ["With 2% less and more volume (steps of 0.02 in ln V), and the shape and atoms relaxed, in the same magnetic order, the pressure changes by +2.28 and −2.09 GPa, which is a bulk modulus of 109 GPa. Each 1% of volume changes a by 0.24% and c by 0.52%.", "The integral of the spin density's size, which is 0.24 μB per atom, changes by −1.58% when squeezed and by +1.53% when stretched, so d ln m/d ln V is 0.78.", "The remaining notes are on the crystal's structure and ground state.", "In its magnetic order, a distortion strains the crystal by up to 0.5%, which is averaged out in the structure that is given."]}, "run_times": {"this_property": ["r²SCAN relaxation in a fixed cell, 7 runs (16 atoms, 384 k-points, spin-polarised): from 63 s (3 steps) to 4.4 min (4 steps) on 16 vCPUs, summing to 17 min."]}}